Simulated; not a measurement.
{"material": "amorphous SiO₂/largely crystalline HfO₂ with an oxide layer of 75% Po and 25% Ra", "family": "dipole layers between amorphous silica and largely crystalline hafnia", "design": {"dopant": "Ra", "codopant": "Po", "share": 75}, "added_cations_1e14_per_cm2": {"Po": 5.44, "Ra": 1.81}, "method": "Learned potentials made this structure. NEP89 quenched the two films, and PET-MAD relaxed them, and then, with every mass set to 25 u, melted the middle of the stack at 5000 K, held it at 3200 K for 4.5 ps, cooled it to 1400 K in 9 ps and then to 100 K, and relaxed it. r²SCAN at 500 eV (PAW, Γ point, dipole correction) then relaxed it for up to 12 steps, towards 0.12 eV/Å. Atoms tagged 0 stayed where the potentials put them, and those tagged 2 moved as one body. The undoped stacks' and crystalline oxides' values were calculated beforehand in the DFT code, with the same PAW files. A threshold shift is the vacuum step of a blank, which is the same stack with a layer of HfO₂, less this stack's.", "check_against_measurements": "This method missed its check: for six elements, differences between mean shifts were 0.32 V off, where 0.25 was allowed and predicting no change gives 0.44. That supports a large change's direction, and not its size. The other quantities are unchecked. No measured shift was compared for Po. No measured shift was compared for Ra.", "limits": "There is no silicon channel, gate metal or fixed charge, and the layer was put at the interface by hand. The potentials have no explicit long-range electrostatics. PET-MAD's energies favour large dipoles more than r²SCAN's do, so it probably exaggerates differences between layers. The slab's free faces can set its gap. The melt's height is fixed by an assumed volume for each oxide, which the added thickness mostly repeats.", "note": "This is one small glass. Its step scatters from glass to glass by 0.6 to 1.2 V, depending on the layer, so only the mean of many is a prediction. A state's shares are as the DFT code divides it among the atoms, and another division would give other shares.", "zero_of_the_shifts": "The blank only adds HfO₂ to HfO₂, which should shift nothing, yet its vacuum step lies 0.26 ± 0.05 V from that of the stack with no layer, for an unknown cause. So the zero of these shifts is unsure by about that much, and those from the blank were mostly more negative than the measured ones.", "threshold_shift_of_all_cells_V": {"mean": -1.266, "standard_error": 0.074, "cells": 126, "mean_from_the_stack_with_no_layer": -0.997}, "r2SCAN": {"vacuum_step_hafnia_less_silica_eV": -0.496, "slab_gap_eV": 2.979, "highest_filled_state_shares": {"O": 0.95, "Si": 0.0, "Hf": 0.04, "Po": 0.0, "Ra": 0.01}, "lowest_empty_state_shares": {"O": 0.48, "Si": 0.01, "Hf": 0.05, "Po": 0.46, "Ra": 0.0}, "threshold_shift_V": -0.794, "largest_force_left_eV_per_angstrom": 0.117, "dopants": {"Po": {"effective_coordination_number": 3.13, "oxygen_bond_angstrom": 2.025, "share_of_its_oxygens_on_Si": 0.11, "share_of_its_oxygens_on_Hf": 0.74}, "Ra": {"effective_coordination_number": 8.22, "oxygen_bond_angstrom": 2.879, "share_of_its_oxygens_on_Si": 0.0, "share_of_its_oxygens_on_Hf": 0.87}}, "Si_O_Si_bridges": 46, "oxygens_on_one_Si": 4, "O_O_bonds": 0}, "structure_from_the_learned_potentials": {"cell_angstrom": [10.5, 10.5, 30.0], "elements": "O Si O Si O O O Si Si Si Si O O O O O O O Si O O O O O O O O Si Si O O O Si Si Si Si O O O O O Si O Si Si O O Si O O O Si Si Si O O Si O O O O O O O O O O Si Si O O Si O O O Hf Hf O O O O Hf Hf O O Hf O O O Hf Hf O Hf O O O O O O Hf Hf Hf O Hf Hf O O O O O O O O O Hf Hf Hf O O O O Hf Hf O O O Hf O O Hf O Hf Hf O Hf O O O O Hf O O O O O O O O O O O Po Ra O Po Po Po O O O Po O Po Ra O O", "tags": "0001110010001000011100110010001011000011000011100001111111001111101111101221112211222212211111211122221112111111111222212222221111212121221222221111111111111111111111", "positions_angstrom": [[5.39, 8.342, 5.952], [2.246, 3.444, 6.036], [2.34, 6.485, 8.02], [2.273, 8.954, 11.614], [9.043, 5.461, 10.7], [4.958, 0.202, 11.556], [1.194, 2.421, 5.318], [0.856, 8.887, 6.534], [7.697, 4.645, 10.266], [4.861, 2.137, 6.65], [2.404, 6.354, 6.391], [0.125, 1.775, 7.643], [9.461, 9.588, 10.659], [1.341, 10.381, 6.097], [5.27, 7.155, 8.268], [6.27, 3.005, 6.662], [5.158, 4.375, 8.511], [3.193, 3.658, 9.998], [1.47, 1.36, 11.403], [6.091, 3.749, 13.003], [3.773, 2.955, 5.743], [7.704, 4.504, 8.546], [7.357, 7.742, 15.154], [5.619, 6.248, 13.503], [3.962, 6.274, 6.022], [1.108, 8.76, 8.132], [2.395, 8.067, 10.278], [6.443, 4.4, 7.515], [5.823, 9.786, 6.566], [7.312, 9.922, 5.977], [7.213, 0.354, 10.171], [1.628, 7.661, 5.796], [5.482, 5.128, 12.384], [7.521, 2.962, 12.718], [0.986, 2.712, 8.623], [5.941, 8.342, 9.123], [6.418, 5.698, 6.523], [5.719, 9.681, 8.194], [2.402, 0.051, 11.374], [0.827, 8.759, 12.325], [4.353, 1.982, 8.202], [0.433, 1.247, 6.14], [5.031, 0.62, 6.092], [8.786, 10.09, 6.53], [10.062, 9.818, 12.144], [5.227, 8.331, 10.551], [3.57, 8.615, 12.519], [1.553, 7.498, 9.034], [9.752, 8.802, 6.266], [9.444, 0.815, 5.678], [1.853, 4.984, 5.701], [2.639, 4.074, 11.452], [0.071, 5.21, 10.225], [5.035, 9.124, 11.934], [8.463, 3.249, 13.972], [2.182, 2.643, 12.171], [6.205, 1.139, 11.138], [5.521, 2.455, 10.448], [0.121, 3.906, 9.271], [8.699, 10.322, 8.145], [7.546, 8.317, 9.39], [6.352, 5.336, 10.961], [3.857, 4.835, 12.179], [0.316, 6.646, 9.554], [1.32, 1.741, 9.86], [2.088, 3.343, 7.635], [1.273, 4.968, 11.341], [8.265, 9.776, 9.587], [4.554, 3.114, 9.322], [7.976, 3.295, 11.16], [6.995, 1.43, 12.53], [5.295, 6.881, 6.666], [5.57, 2.012, 18.733], [7.87, 0.475, 24.678], [7.541, 9.225, 22.864], [0.034, 2.325, 20.435], [4.174, 3.141, 17.54], [7.286, 0.254, 17.177], [10.31, 0.48, 24.627], [5.013, 9.231, 22.668], [0.83, 6.014, 15.489], [5.288, 7.919, 14.696], [1.179, 3.975, 23.153], [2.618, 3.974, 24.679], [5.06, 7.479, 24.626], [9.015, 5.725, 24.253], [1.201, 4.003, 20.99], [7.869, 3.975, 24.682], [2.292, 2.225, 22.865], [4.764, 2.302, 20.575], [9.488, 5.828, 20.685], [8.808, 7.649, 20.59], [1.949, 5.563, 19.837], [3.605, 0.687, 20.675], [2.619, 0.474, 24.679], [8.371, 5.442, 16.56], [9.967, 8.444, 15.963], [3.246, 8.878, 19.634], [7.542, 2.226, 22.866], [3.764, 5.724, 24.254], [3.765, 9.223, 24.253], [6.429, 3.976, 23.154], [4.339, 9.964, 15.06], [4.834, 9.381, 20.557], [10.194, 9.081, 20.483], [2.291, 9.225, 22.865], [1.259, 1.915, 18.946], [0.889, 7.111, 20.863], [1.894, 1.436, 15.005], [3.648, 3.685, 19.443], [8.661, 10.105, 19.809], [6.006, 7.553, 20.954], [6.228, 0.707, 20.984], [3.435, 0.568, 17.698], [8.943, 4.128, 18.283], [1.178, 0.475, 23.154], [9.015, 2.225, 24.255], [10.31, 3.98, 24.623], [10.264, 2.232, 22.669], [3.486, 7.053, 15.197], [7.87, 7.475, 24.679], [1.179, 7.475, 23.151], [9.015, 9.225, 24.254], [2.619, 7.473, 24.677], [10.263, 9.234, 22.667], [10.263, 5.734, 22.668], [2.215, 0.118, 19.224], [0.786, 0.395, 21.028], [2.814, 3.786, 16.21], [5.243, 10.372, 17.035], [2.292, 5.724, 22.865], [7.35, 0.877, 19.093], [6.429, 7.475, 23.153], [0.637, 9.408, 18.726], [6.428, 0.474, 23.153], [6.004, 3.981, 21.039], [7.542, 5.724, 22.867], [10.31, 7.48, 24.624], [10.475, 5.478, 18.938], [3.764, 2.224, 24.255], [5.014, 2.231, 22.671], [5.059, 3.979, 24.626], [5.06, 0.476, 24.625], [5.013, 5.734, 22.669], [5.439, 4.566, 17.169], [2.551, 6.029, 17.948], [7.711, 2.959, 17.048], [5.443, 8.426, 16.649], [7.822, 5.538, 19.26], [3.594, 6.273, 20.577], [6.058, 8.903, 13.104], [2.035, 7.335, 16.532], [7.826, 7.862, 17.887], [9.057, 2.056, 18.908], [1.075, 3.937, 15.272], [3.778, 1.295, 14.348], [5.468, 5.745, 20.028], [9.098, 9.452, 13.383], [0.119, 0.868, 12.186], [4.949, 1.883, 15.958], [9.176, 7.571, 14.39], [5.864, 9.722, 18.915], [6.985, 4.226, 15.708], [10.067, 0.734, 16.582], [10.431, 3.44, 16.797], [9.124, 3.822, 20.519]]}, "structure_after_r2SCAN": {"cell_angstrom": [10.5, 10.5, 30.0], "elements": "O Si O Si O O O Si Si Si Si O O O O O O O Si O O O O O O O O Si Si O O O Si Si Si Si O O O O O Si O Si Si O O Si O O O Si Si Si O O Si O O O O O O O O O O Si Si O O Si O O O Hf Hf O O O O Hf Hf O O Hf O O O Hf Hf O Hf O O O O O O Hf Hf Hf O Hf Hf O O O O O O O O O Hf Hf Hf O O O O Hf Hf O O O Hf O O Hf O Hf Hf O Hf O O O O Hf O O O O O O O O O O O Po Ra O Po Po Po O O O Po O Po Ra O O", "tags": "0001110010001000011100110010001011000011000011100001111111001111101111101221112211222212211111211122221112111111111222212222221111212121221222221111111111111111111111", "positions_angstrom": [[5.39, 8.342, 5.952], [2.246, 3.444, 6.036], [2.34, 6.485, 8.02], [2.368, 8.945, 11.565], [9.058, 5.44, 10.717], [5.014, 0.203, 11.592], [1.194, 2.421, 5.318], [0.856, 8.887, 6.534], [7.716, 4.637, 10.242], [4.861, 2.137, 6.65], [2.404, 6.354, 6.391], [0.125, 1.775, 7.643], [9.502, 9.569, 10.631], [1.341, 10.381, 6.097], [5.27, 7.155, 8.268], [6.27, 3.005, 6.662], [5.158, 4.375, 8.511], [3.196, 3.657, 9.978], [1.527, 1.326, 11.385], [6.199, 3.797, 13.013], [3.773, 2.955, 5.743], [7.704, 4.504, 8.546], [7.745, 7.305, 14.921], [5.637, 6.321, 13.358], [3.962, 6.274, 6.022], [1.108, 8.76, 8.132], [2.466, 8.033, 10.239], [6.443, 4.4, 7.515], [5.823, 9.786, 6.566], [7.312, 9.922, 5.977], [7.248, 0.359, 10.18], [1.628, 7.661, 5.796], [5.52, 5.124, 12.354], [7.605, 2.996, 12.666], [0.986, 2.712, 8.623], [5.941, 8.342, 9.123], [6.418, 5.698, 6.523], [5.719, 9.681, 8.194], [2.462, 0.028, 11.255], [0.918, 8.715, 12.25], [4.353, 1.982, 8.202], [0.433, 1.247, 6.14], [5.031, 0.62, 6.092], [8.786, 10.09, 6.53], [10.136, 9.755, 12.113], [5.236, 8.344, 10.543], [3.636, 8.648, 12.516], [1.553, 7.498, 9.034], [9.752, 8.802, 6.266], [9.444, 0.815, 5.678], [1.853, 4.984, 5.701], [2.663, 4.041, 11.448], [0.088, 5.197, 10.244], [5.112, 9.114, 11.95], [8.662, 3.323, 13.796], [2.224, 2.607, 12.152], [6.242, 1.148, 11.144], [5.518, 2.442, 10.449], [0.121, 3.906, 9.271], [8.699, 10.322, 8.145], [7.549, 8.319, 9.381], [6.361, 5.305, 10.908], [3.897, 4.754, 12.189], [0.331, 6.643, 9.583], [1.323, 1.746, 9.855], [2.088, 3.343, 7.635], [1.294, 4.94, 11.35], [8.283, 9.768, 9.591], [4.562, 3.11, 9.324], [7.981, 3.254, 11.071], [7.028, 1.47, 12.534], [5.295, 6.881, 6.666], [6.327, 1.93, 18.678], [8.587, 0.318, 24.585], [8.259, 9.068, 22.772], [0.701, 2.192, 20.355], [4.798, 2.975, 17.533], [7.978, 0.186, 17.116], [11.028, 0.323, 24.534], [5.73, 9.074, 22.576], [1.488, 5.843, 15.45], [5.712, 7.904, 14.692], [1.897, 3.818, 23.06], [3.336, 3.817, 24.587], [5.777, 7.322, 24.534], [9.733, 5.568, 24.16], [1.901, 3.832, 20.913], [8.587, 3.818, 24.589], [3.01, 2.068, 22.773], [5.483, 2.145, 20.519], [10.176, 5.706, 20.611], [9.538, 7.542, 20.445], [2.668, 5.414, 19.83], [4.333, 0.499, 20.619], [3.337, 0.317, 24.587], [9.083, 5.392, 16.469], [10.39, 8.344, 15.842], [4.025, 8.778, 19.358], [8.259, 2.069, 22.773], [4.482, 5.567, 24.162], [4.482, 9.066, 24.16], [7.147, 3.819, 23.062], [4.834, 9.983, 15.092], [5.544, 9.197, 20.447], [10.939, 8.948, 20.39], [3.009, 9.068, 22.772], [1.902, 1.779, 18.857], [1.618, 6.984, 20.8], [2.476, 1.37, 14.986], [4.311, 3.474, 19.432], [9.464, 10.046, 19.705], [6.728, 7.397, 20.813], [6.963, 0.558, 20.912], [4.186, 0.741, 17.7], [9.646, 4.026, 18.17], [1.896, 0.318, 23.061], [9.733, 2.068, 24.162], [11.028, 3.823, 24.531], [10.982, 2.075, 22.576], [3.947, 7.162, 15.364], [8.588, 7.318, 24.586], [1.897, 7.318, 23.059], [9.732, 9.068, 24.161], [3.337, 7.316, 24.585], [10.981, 9.077, 22.575], [10.98, 5.577, 22.575], [2.94, 0.042, 19.168], [1.548, 0.248, 20.927], [3.587, 3.633, 16.001], [5.962, 10.367, 16.992], [3.009, 5.566, 22.772], [8.063, 0.765, 19.058], [7.146, 7.318, 23.061], [1.412, 9.256, 18.633], [7.146, 0.317, 23.06], [6.718, 3.825, 20.947], [8.26, 5.567, 22.774], [11.028, 7.323, 24.531], [11.177, 5.362, 18.87], [4.482, 2.067, 24.162], [5.732, 2.074, 22.578], [5.777, 3.822, 24.533], [5.778, 0.32, 24.533], [5.73, 5.577, 22.577], [6.096, 4.454, 17.261], [3.211, 5.771, 17.892], [8.412, 2.92, 16.862], [6.13, 8.449, 16.573], [8.497, 5.401, 19.203], [4.354, 6.114, 20.425], [6.239, 8.914, 13.022], [2.485, 7.145, 16.673], [8.453, 7.794, 17.85], [9.707, 1.996, 18.81], [1.766, 3.789, 15.239], [4.379, 1.312, 14.403], [6.241, 5.57, 19.902], [9.224, 9.298, 13.353], [0.196, 0.802, 12.176], [5.708, 1.861, 15.881], [9.604, 7.451, 14.308], [6.586, 9.657, 18.852], [7.568, 4.271, 15.722], [10.694, 0.587, 16.612], [11.194, 3.328, 16.791], [9.83, 3.71, 20.447]]}, "run_times": ["melt and quench of 2 cells with the learned potential PET-MAD, 64 runs (166 atoms): 2,063 to 6,003 s each on 4 vCPUs (AMD EPYC, Intel Xeon).", "r²SCAN relaxation, 128 runs (166 atoms): 557 to 3,109 s each on 16 vCPUs (AMD EPYC, Intel Xeon).", "HSE06 single point, 4 runs (166 atoms): 847 to 1,569 s each on 16 vCPUs (AMD EPYC, Intel Xeon)."]}